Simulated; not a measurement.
{"formula": "SrCu2(BO3)2", "space_group": "I-42m", "property": "infrared spectrum", "method": {"name": "r²SCAN, from the harmonic vibrations at Γ and the Born charges, with those charges from Berry phases, and with the electronic permittivity in HSE06", "program": "dft", "known_error": "In our tests of r²SCAN on 200 measured infrared and Raman lines of 41 crystals, half of the frequencies were within 1.6% and nine in ten within 7%, soft ones worst, but no intensity was compared with a measurement; none of those tests was on a magnet."}, "notes": ["In our tests HSE06's electronic permittivity was 5% below the measured one in MnO, and 7 to 25% below PBEsol+U's in four oxides.", "By symmetry, the optical modes are 9A1 + 6B1, seen in Raman spectra alone; 9B2 + 16E, seen in both Raman and infrared spectra; and 7A2, seen in neither.", "Only a few kinds of bond are examined in naming a mode's motion, so it may also stretch others.", "The magnetic order has less symmetry than the atoms, and the modes are averaged over its domains, so any splitting that it causes is left out.", "The lines are at their harmonic, transverse frequencies. Stability away from Γ wasn't calculated. Intensities are areas, averaged over directions and for a mole of the formula as it's written. A relative one has the largest as 100, and is null where symmetry forbids the line. Brackets give the direction of the field that is absorbed. Only the main shares of the kinetic energy are given.", "The remaining notes are on the crystal's structure and ground state.", "A non-collinear magnetic order, of which none was calculated, may be lower.", "r²SCAN can choose the wrong magnetic order, or give one to a crystal that really has none."], "caution": "The crystal's structure or ground state is in some doubt; see the notes after the results.", "values": {"infrared_active_lines": 25, "strongest_line_cm-1": 1332, "its_intensity_km_per_mol": 3527, "total_intensity_km_per_mol": 7100, "highest_polar_longitudinal_frequency_cm-1": 1424, "lines": [{"frequency_cm-1": 41, "symmetry": "A1", "relative_intensity": null, "raman_active": true, "kinetic_energy": "Cu 71%, O 28%"}, {"frequency_cm-1": 80, "symmetry": "E (⊥ c)", "relative_intensity": 0, "raman_active": true, "kinetic_energy": "Sr 55%, Cu 23%, O 18%"}, {"frequency_cm-1": 90, "symmetry": "B2 (∥ c)", "relative_intensity": 1, "raman_active": true, "kinetic_energy": "Sr 45%, O 40%"}, {"frequency_cm-1": 108, "symmetry": "E (⊥ c)", "relative_intensity": 0, "raman_active": true, "kinetic_energy": "O 78%, Sr 16%"}, {"frequency_cm-1": 111, "symmetry": "A1", "relative_intensity": null, "raman_active": true, "kinetic_energy": "O 79%, B 18%", "motion": "shifts BO₃ groups"}, {"frequency_cm-1": 115, "symmetry": "E (⊥ c)", "relative_intensity": 0, "raman_active": true, "kinetic_energy": "Cu 62%, Sr 28%"}, {"frequency_cm-1": 117, "symmetry": "B1", "relative_intensity": null, "raman_active": true, "kinetic_energy": "Cu 56%, O 36%"}, {"frequency_cm-1": 137, "symmetry": "E (⊥ c)", "relative_intensity": 4, "raman_active": true, "kinetic_energy": "Sr 67%, Cu 17%"}, {"frequency_cm-1": 145, "symmetry": "B2 (∥ c)", "relative_intensity": 0, "raman_active": true, "kinetic_energy": "O 57%, Sr 22%, Cu 21%", "motion": "turns BO₃ groups"}, {"frequency_cm-1": 159, "symmetry": "E (⊥ c)", "relative_intensity": 0, "raman_active": true, "kinetic_energy": "O 89%", "motion": "turns BO₃ groups"}, {"frequency_cm-1": 164, "symmetry": "A2", "relative_intensity": null, "raman_active": false, "kinetic_energy": "Cu 77%, O 17%"}, {"frequency_cm-1": 192, "symmetry": "A1", "relative_intensity": null, "raman_active": true, "kinetic_energy": "Cu 54%, O 37%"}, {"frequency_cm-1": 196, "symmetry": "A2", "relative_intensity": null, "raman_active": false, "kinetic_energy": "Sr 91%"}, {"frequency_cm-1": 208, "symmetry": "B2 (∥ c)", "relative_intensity": 6, "raman_active": true, "kinetic_energy": "O 52%, Cu 28%", "motion": "shifts BO₃ groups"}, {"frequency_cm-1": 212, "symmetry": "E (⊥ c)", "relative_intensity": 0, "raman_active": true, "kinetic_energy": "Cu 73%, O 26%"}, {"frequency_cm-1": 227, "symmetry": "E (⊥ c)", "relative_intensity": 0, "raman_active": true, "kinetic_energy": "O 74%"}, {"frequency_cm-1": 231, "symmetry": "A2", "relative_intensity": null, "raman_active": false, "kinetic_energy": "O 99%", "motion": "turns BO₃ groups"}, {"frequency_cm-1": 265, "symmetry": "A1", "relative_intensity": null, "raman_active": true, "kinetic_energy": "O 73%, Cu 26%", "motion": "turns BO₃ groups"}, {"frequency_cm-1": 278, "symmetry": "B1", "relative_intensity": null, "raman_active": true, "kinetic_energy": "O 99%", "motion": "turns BO₃ groups"}, {"frequency_cm-1": 296, "symmetry": "A2", "relative_intensity": null, "raman_active": false, "kinetic_energy": "O 72%, B 24%", "motion": "shifts BO₃ groups"}, {"frequency_cm-1": 310, "symmetry": "E (⊥ c)", "relative_intensity": 9, "raman_active": true, "kinetic_energy": "O 68%, B 23%", "motion": "shifts BO₃ groups"}, {"frequency_cm-1": 313, "symmetry": "B2 (∥ c)", "relative_intensity": 0, "raman_active": true, "kinetic_energy": "Cu 78%, O 20%"}, {"frequency_cm-1": 317, "symmetry": "B1", "relative_intensity": null, "raman_active": true, "kinetic_energy": "O 48%, Cu 36%, B 16%"}, {"frequency_cm-1": 375, "symmetry": "B1", "relative_intensity": null, "raman_active": true, "kinetic_energy": "O 95%", "motion": "turns BO₃ groups"}, {"frequency_cm-1": 418, "symmetry": "E (⊥ c)", "relative_intensity": 21, "raman_active": true, "kinetic_energy": "O 60%, Cu 31%", "motion": "shifts BO₃ groups"}, {"frequency_cm-1": 438, "symmetry": "E (⊥ c)", "relative_intensity": 0, "raman_active": true, "kinetic_energy": "O 78%, Cu 21%", "motion": "turns BO₃ groups"}, {"frequency_cm-1": 439, "symmetry": "B2 (∥ c)", "relative_intensity": 0, "raman_active": true, "kinetic_energy": "O 67%, Cu 17%, B 16%", "motion": "shifts BO₃ groups"}, {"frequency_cm-1": 450, "symmetry": "A2", "relative_intensity": null, "raman_active": false, "kinetic_energy": "O 82%, Cu 18%", "motion": "turns BO₃ groups"}, {"frequency_cm-1": 474, "symmetry": "A1", "relative_intensity": null, "raman_active": true, "kinetic_energy": "O 50%, Cu 44%", "motion": "stretches Cu–O"}, {"frequency_cm-1": 605, "symmetry": "A2", "relative_intensity": null, "raman_active": false, "kinetic_energy": "O 97%", "motion": "bends BO₃ groups"}, {"frequency_cm-1": 659, "symmetry": "E (⊥ c)", "relative_intensity": 6, "raman_active": true, "kinetic_energy": "O 91%", "motion": "bends BO₃ groups"}, {"frequency_cm-1": 660, "symmetry": "B1", "relative_intensity": null, "raman_active": true, "kinetic_energy": "O 95%", "motion": "bends BO₃ groups"}, {"frequency_cm-1": 676, "symmetry": "E (⊥ c)", "relative_intensity": 4, "raman_active": true, "kinetic_energy": "O 91%", "motion": "bends BO₃ groups"}, {"frequency_cm-1": 678, "symmetry": "B2 (∥ c)", "relative_intensity": 7, "raman_active": true, "kinetic_energy": "B 78%, O 22%", "motion": "bends BO₃ groups"}, {"frequency_cm-1": 678, "symmetry": "A1", "relative_intensity": null, "raman_active": true, "kinetic_energy": "B 80%, O 20%", "motion": "bends BO₃ groups"}, {"frequency_cm-1": 686, "symmetry": "B2 (∥ c)", "relative_intensity": 0, "raman_active": true, "kinetic_energy": "O 88%", "motion": "bends BO₃ groups"}, {"frequency_cm-1": 693, "symmetry": "A1", "relative_intensity": null, "raman_active": true, "kinetic_energy": "O 85%", "motion": "bends BO₃ groups"}, {"frequency_cm-1": 708, "symmetry": "E (⊥ c)", "relative_intensity": 0, "raman_active": true, "kinetic_energy": "B 78%, O 22%", "motion": "bends BO₃ groups"}, {"frequency_cm-1": 937, "symmetry": "E (⊥ c)", "relative_intensity": 0, "raman_active": true, "kinetic_energy": "O 99%", "motion": "stretches B–O symmetrically"}, {"frequency_cm-1": 958, "symmetry": "A1", "relative_intensity": null, "raman_active": true, "kinetic_energy": "O 99%", "motion": "stretches B–O symmetrically"}, {"frequency_cm-1": 958, "symmetry": "B2 (∥ c)", "relative_intensity": 0, "raman_active": true, "kinetic_energy": "O 98%", "motion": "stretches B–O symmetrically"}, {"frequency_cm-1": 1203, "symmetry": "B1", "relative_intensity": null, "raman_active": true, "kinetic_energy": "B 72%, O 28%", "motion": "stretches B–O antisymmetrically"}, {"frequency_cm-1": 1238, "symmetry": "A2", "relative_intensity": null, "raman_active": false, "kinetic_energy": "B 71%, O 28%", "motion": "stretches B–O antisymmetrically"}, {"frequency_cm-1": 1240, "symmetry": "E (⊥ c)", "relative_intensity": 40, "raman_active": true, "kinetic_energy": "B 73%, O 27%", "motion": "stretches B–O antisymmetrically"}, {"frequency_cm-1": 1332, "symmetry": "E (⊥ c)", "relative_intensity": 100, "raman_active": true, "kinetic_energy": "B 75%, O 24%", "motion": "stretches B–O antisymmetrically"}, {"frequency_cm-1": 1353, "symmetry": "A1", "relative_intensity": null, "raman_active": true, "kinetic_energy": "B 72%, O 28%", "motion": "stretches B–O antisymmetrically"}, {"frequency_cm-1": 1380, "symmetry": "B2 (∥ c)", "relative_intensity": 1, "raman_active": true, "kinetic_energy": "B 72%, O 28%", "motion": "stretches B–O antisymmetrically"}]}, "structure": {"cell": {"a": 8.999, "c": 6.682}, "sites": [["Sr", "4c", 0, 0.5, 0], ["Cu", "8i", 0.1148, 0.1148, 0.2233], ["B", "8i", 0.2042, 0.2042, 0.7581], ["O", "8i", 0.0982, 0.0982, 0.787], ["O", "16j", 0.1462, 0.328, 0.2447]], "relaxed_in": "r²SCAN", "starting_structure": "a measured one from the Crystallography Open Database"}, "ground_state": {"method": "r²SCAN", "program": "dft", "energy_above_hull_meV_per_atom": 35, "magnetic_order": "antiferromagnetic"}, "notes_on_the_results": {"notes": ["The Born charges, as means over directions and each element's atoms, are 2.69 for Sr, 1.65 for Cu, 2.01 for B and −1.67 for O. A line's dipole needn't follow from the mean Born charges, since their principal values run from 0.85 to 2.38 for Cu, from 0.64 to 3.70 for B and from −2.94 to −0.85 for O.", "The remaining notes are on the crystal's structure and ground state.", "Without a U, the gap in r²SCAN of a compound with moments on an open d shell can be several times too narrow."]}, "run_times": {"this_property": ["r²SCAN finite-difference Γ-point phonons with their ground state (22 atoms, 72 k-points, spin-polarised): 52 min on 16 vCPUs (AMD EPYC).", "r²SCAN single point with Berry-phase polarisation, 35 runs (22 atoms, 5×5×5 k-mesh, spin-polarised): 1.8 to 3.8 min each on 16 vCPUs (AMD EPYC), summing to 87 min.", "HSE06 single point (22 atoms, 3×3×3 k-mesh, spin-polarised): 68 s on 16 vCPUs (AMD EPYC).", "HSE06 DFPT permittivity and Born charges with their ground state (22 atoms, 3×3×3 k-mesh, spin-polarised): 16 min on 32 vCPUs (AMD EPYC).", "Together these used 46 vCPU-hours."]}}